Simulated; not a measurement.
{"formula": "NiCrTe4", "space_group": "P2/m", "property": "orbital make-up of the electronic states", "method": {"name": "r²SCAN+rVV10, with Löwdin's projections of the states", "program": "our DFT code", "known_error": "In our tests on 61 crystals, our DFT code and VASP agreed within 0.05 eV on a centre and 1 point on a share nine times in ten, but another choice of orbitals often changes a share by 10 to 60% of itself, and typically moves a centre by 0.1 eV, or by 0.3 for an early metal's d and 0.7 for a metal's p."}, "notes": ["Our DFT code projects the states on free atoms' orbitals, made orthogonal by Löwdin's method, and our own script averages over energy, so counts and shares are approximate.", "A shell's centre is the mean energy of the middle 80% of its filled states, over all its element's atoms, and its marks are the means around their 10% and 90% points. Its count includes its share of the bonds, so a formally empty shell has one too.", "Energies are from the Fermi level, and states are counted down to −12 eV, or −17 for Cr 3d, Te 5s and Te 5p. A shell may have gaps between its marks, so its centre is a mean and needn't be a level. Weight in a distant band can pull a mark far out, and the centre too.", "Densities of states are of both spins, and are converged to about 5%, except beside narrow peaks and in dips. Those at the Fermi level are averaged over about 0.1 eV, so beside a steep edge they take in its tail.", "The rest of the states lies in shells that aren't named, such as most elements' outer s, or in no orbital, as between the atoms. Most metals' empty p shells aren't projected on, so their neighbours' counts and shares take in part of that weight.", "These states are calculated without spin–orbit coupling, which would split Te 5p.", "The remaining notes are on the crystal's structure and ground state.", "r²SCAN+rVV10 can give a metal moments that are too large, or that the real one lacks, and can choose the wrong order."], "structure": {"cell": {"a": 5.65, "b": 3.903, "c": 6.679, "beta": 90.47}, "sites": [["Ni", "1a", 0, 0, 0], ["Cr", "1f", 0, 0.5, 0.5], ["Te", "2m", 0.2632, 0, 0.3333], ["Te", "2n", 0.2315, 0.5, 0.8508]], "relaxed_in": "r²SCAN+rVV10", "starting_structure": "a calculated one from the Alexandria database"}, "values": {"filled_shells": {"Ni 3d": {"electrons_per_atom": 8.8, "centre_eV": -2.38, "lower_mark_eV": -3.8, "upper_mark_eV": -1.3}, "Cr 3d": {"electrons_per_atom": 4.9, "centre_eV": -2.05, "lower_mark_eV": -4.4, "upper_mark_eV": -0.9}, "Te 5s": {"electrons_per_atom": 1.9, "centre_eV": -11.33, "lower_mark_eV": -12.6, "upper_mark_eV": -7.8}, "Te 5p": {"electrons_per_atom": 4.2, "centre_eV": -3.02, "lower_mark_eV": -5.2, "upper_mark_eV": -0.8}}, "states_at_the_fermi_level_per_eV_per_atom": 0.34, "mean_states_per_eV_per_atom_in_ranges_from_the_fermi_level": {"−1.5 to 0 eV": 0.75, "−0.3 to 0 eV": 0.37, "0 to 0.3 eV": 0.32, "0 to 1.5 eV": 0.51}, "shares_at_the_fermi_level_percent": {"Te 5p": 76, "Ni 3d": 11, "Cr 3d": 8, "Te 5s": 2, "the rest": 4}, "states_at_the_fermi_level_per_eV_per_atom_of_its_element": {"Ni 3d": 0.23, "Cr 3d": 0.15, "Te 5s": 0.009, "Te 5p": 0.38}}, "ground_state": {"method": "r²SCAN+rVV10", "program": "our DFT code", "energy_above_hull_meV_per_atom": 23, "magnetic_order": "antiferromagnetic"}, "notes_on_the_results": {"notes": ["Within 1.5 eV of the Fermi level the density of states, per eV and atom and averaged over about 0.1 eV, is highest (1.29) at the lower end of that range. Within 1.5 eV of the Fermi level it is lowest (0.30) at +0.50 eV."]}, "run_times": {"this_property": ["Our DFT code, r²SCAN+rVV10 single point with density of states (12 atoms, 144 k-points, 1,088-point k-mesh for the density of states, spin-polarised): 59 s on 16 vCPUs (AMD EPYC)."]}}